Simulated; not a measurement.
{"formula": "VPt3Zn2", "space_group": "P4/mmm", "property": "magnetic ground state among collinear orders", "method": {"name": "r²SCAN", "program": "dft", "known_error": "On metals of V to Ni other than oxides and halides in our tests, it told rightly whether a magnet has a net moment or is an antiferromagnet in 82 of 96, made strong magnets' net moments 14% too large on average, and gave moments to 13 of 22 that have no magnetic order. Its competing phases and elements may have used any of our builds. Put on one zero, their energies agreed within 0.13 meV per atom in nine of ten, but about one magnetic run in fifty ended in another state."}, "notes": ["The moments are spins alone, and a site's is that within a sphere whose radius is about 0.4 of its atom's shortest bond.", "The values with spin–orbit coupling rest on a further run, with no atom moved and the spins started along c. All the others leave it out.", "Plain r²SCAN's moments in the antiferromagnetic metals that we tested were about right where the measured ones are large, but 1 to 2 μB too high where those are about 2 μB or less. Plain r²SCAN also gives moments, small or large, to many metals that have no magnetic order."], "caution": "Some of these results are doubtful; see the notes after them.", "values": {"magnetic_order": "antiferromagnetic", "kind_of_order_is_decided_in_this_method": true, "net_moment_μB_per_formula_unit": 0.0, "site_moments_μB": {"V": [1.6, -1.6]}, "with_spin_orbit": {"sizes_of_spin_moments_μB": {"V": 1.58}}, "without_it_on_the_same_k_points": {"sizes_of_spin_moments_μB": {"V": 1.61}}, "list_of_orders": [{"order": "the ground state's order (spins opposed in half of the V–V pairs at 2.82 Å, all at 3.99 Å and all at 10.81 Å)", "energy_meV_per_magnetic_atom": -110}, {"order": "spins opposed in half of the V–V pairs at 2.82 Å, all at 3.99 Å and none at 10.81 Å", "energy_meV_per_magnetic_atom": -95}, {"order": "spins opposed in half of the V–V pairs at 2.82 Å, all at 3.99 Å and half at 10.81 Å", "energy_meV_per_magnetic_atom": -85}, {"order": "spins opposed in all of the V–V pairs at 2.82 Å, none at 3.99 Å and all at 10.81 Å", "energy_meV_per_magnetic_atom": -72}, {"order": "parallel spins", "energy_meV_per_magnetic_atom": 0}]}, "structure": {"cell": {"a": 2.82, "c": 10.772}, "sites": [["V", "1a", 0, 0, 0], ["Pt", "1d", 0.5, 0.5, 0.5], ["Pt", "2h", 0.5, 0.5, 0.1695], ["Zn", "2g", 0, 0, 0.3375]], "relaxed_in": "r²SCAN", "starting_structure": "a calculated one from the Alexandria database"}, "ground_state": {"method": "r²SCAN", "program": "dft", "energy_above_hull_meV_per_atom": 8}, "notes_on_the_results": {"notes": ["By their coarse meshes of k-points, the list's energies can be several meV off.", "Spins are opposed in half of the V–V pairs at 2.82 Å and in all at 3.99 Å. The spins form alternating (101) layers, 2.7 Å apart.", "This is the lowest state found from ten collinear starts. The list's distances and energies, per V, are from rougher runs with fewer k-points, on the structure relaxed from parallel spins. With the two compared states relaxed and with the full k-points, this state lies 105 meV per V below parallel spins. The list leaves out further states, from −57 up.", "In its magnetic order, a distortion strains the crystal by up to 0.2%, which is averaged out in the structure that is given."]}}